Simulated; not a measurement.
{"formula": "CaAgP", "space_group": "Pnma", "property": "phonon spectrum", "method": {"name": "harmonic phonons by finite displacements in r²SCAN", "program": "The DFT code for the forces and phonopy 4.13 for the interpolation, with our own scripts for the force constants and sums", "known_error": "In our tests of r²SCAN on insulators without moments, the highest optical frequency at Γ, without any longitudinal shift, was typically 1.3% from the measured one (91 crystals) and the entropy at 298 K 1.2% (62), with nine in ten within about 6 and 4%, but one soft polar mode was 30% too low."}, "notes": ["The force constants are from frozen waves at 8 distinct wavevectors, on a superlattice that is at least 8 Å across.", "The LO–TO splitting is from Born charges and ε∞ found by perturbation theory with r²SCAN.", "The optical frequencies at Γ are without the shift of the longitudinal modes.", "On a superlattice under 10 Å across the displacements may be off by 5% or more, since it has few of the long waves on which they rest.", "The sums over the modes are given whether or not the crystal survives to each temperature, and leave out anharmonicity and thermal expansion.", "An instability between the calculated wavevectors could be missed, as could a weak one to a uniform strain.", "The Debye temperature is that of a Debye spectrum with the same mean frequency, and can lie far from the usual one, which rests on the sound waves.", "The dispersion's lines are in the reciprocal axes of the conventional cell, and run from Γ up to the wave that doubles the primitive cell. A point with * is interpolated, which is least sure for the lowest branches, and can make a real mode imaginary. At ζ = 0 the longitudinal modes have their shift for that direction. On a superlattice under 10 Å across, a low mode with * can be off by half or more, as one was in our test of HfVGe.", "Wavevectors q are in the reciprocal axes of the conventional cell."], "structure": {"cell": {"a": 7.143, "b": 4.18, "c": 8.02}, "sites": [["Ca", "4c", 0.0313, 0.25, 0.1828], ["Ag", "4c", 0.141, 0.25, 0.5596], ["P", "4c", 0.2527, 0.25, 0.8759]], "relaxed_in": "r²SCAN", "starting_structure": "a calculated one from the Open Quantum Materials Database"}, "values": {"has_imaginary_modes": false, "highest_frequency_cm-1": 296, "optical_frequencies_at_gamma_cm-1": [62, 67, 68, 77, 78, 79, 82, 86, 96, 106, 124, 143, 149, 155, 155, 171, 176, 176, 197, 214, 215, 222, 224, 228, 231, 232, 240, 251, 252, 253, 258, 266, 269], "highest_longitudinal_frequency_at_gamma_cm-1": 295, "frequencies_at_zone_boundary_cm-1": {"q = (0, 0, 1/2)": [46, 46, 53, 53, 73, 73, 80, 80, 86, 86, 92, 92, 119, 119, 132, 132, 156, 156, 169, 169, 190, 190, 220, 220, 223, 223, 233, 233, 245, 245, 249, 249, 256, 256, 278, 278], "q = (1/2, 0, 0)": [55, 55, 57, 57, 65, 65, 72, 72, 74, 74, 95, 95, 142, 142, 143, 143, 159, 159, 161, 161, 174, 174, 211, 211, 225, 225, 225, 225, 242, 242, 246, 246, 266, 266, 282, 282], "q = (1/2, 0, 1/2)": [59, 59, 63, 63, 66, 66, 73, 73, 87, 87, 92, 92, 141, 141, 142, 142, 158, 158, 165, 165, 188, 188, 200, 200, 224, 224, 231, 231, 239, 239, 243, 243, 265, 265, 278, 278], "q = (0, 1/2, 1/2)": [59, 59, 65, 65, 76, 76, 81, 81, 87, 87, 95, 95, 146, 146, 160, 160, 162, 162, 183, 183, 186, 186, 198, 198, 236, 236, 239, 239, 247, 247, 248, 248, 278, 278, 281, 281], "q = (1/2, 1/2, 0)": [59, 59, 59, 59, 79, 79, 79, 79, 88, 88, 88, 88, 159, 159, 159, 159, 174, 174, 174, 174, 195, 195, 195, 195, 229, 229, 229, 229, 250, 250, 250, 250, 280, 280, 280, 280], "q = (1/2, 1/2, 1/2)": [60, 60, 60, 60, 80, 80, 80, 80, 89, 89, 89, 89, 163, 163, 163, 163, 169, 169, 169, 169, 198, 198, 198, 198, 224, 224, 224, 224, 250, 250, 250, 250, 279, 279, 279, 279], "q = (0, 1/2, 0)": [60, 60, 64, 64, 78, 78, 80, 80, 87, 87, 91, 91, 148, 148, 159, 159, 171, 171, 187, 187, 191, 191, 197, 197, 221, 221, 240, 240, 248, 248, 252, 252, 277, 277, 285, 285]}, "dispersion_cm-1": {"(ζ, 0, 0)": {"ζ = 0": [0, 0, 0, 62, 67, 68, 77, 78, 81, 82, 86, 96, 109, 124, 143, 149, 155, 155, 171, 176, 176, 197, 214, 222, 224, 228, 231, 232, 240, 251, 252, 253, 258, 263, 266, 291], "ζ = 1/4*": [31, 33, 50, 62, 65, 66, 76, 77, 78, 78, 91, 96, 120, 130, 142, 151, 151, 153, 167, 170, 183, 192, 201, 221, 226, 230, 231, 232, 232, 243, 250, 250, 263, 266, 272, 289], "ζ = 1/2": [55, 55, 57, 57, 65, 65, 72, 72, 74, 74, 95, 95, 142, 142, 143, 143, 159, 159, 161, 161, 174, 174, 211, 211, 225, 225, 225, 225, 242, 242, 246, 246, 266, 266, 282, 282]}, "(0, ζ, 0)": {"ζ = 0": [0, 0, 0, 62, 67, 68, 77, 78, 79, 82, 86, 96, 106, 125, 143, 149, 155, 155, 171, 176, 176, 197, 214, 215, 222, 224, 228, 231, 240, 251, 252, 253, 258, 266, 269, 295], "ζ = 1/4*": [48, 56, 62, 66, 68, 72, 75, 77, 82, 84, 88, 96, 125, 147, 155, 157, 158, 161, 168, 175, 186, 199, 210, 212, 218, 226, 228, 245, 249, 250, 253, 257, 259, 259, 269, 296], "ζ = 1/2": [60, 60, 64, 64, 78, 78, 80, 80, 87, 87, 91, 91, 148, 148, 159, 159, 171, 171, 187, 187, 191, 191, 197, 197, 221, 221, 240, 240, 248, 248, 252, 252, 277, 277, 285, 285]}, "(0, 0, ζ)": {"ζ = 0": [0, 0, 0, 62, 67, 68, 77, 78, 79, 82, 86, 96, 106, 124, 143, 149, 155, 155, 171, 176, 176, 197, 215, 216, 222, 224, 231, 232, 240, 251, 252, 253, 256, 266, 269, 281], "ζ = 1/4*": [27, 31, 48, 60, 64, 72, 74, 79, 81, 85, 88, 95, 110, 126, 134, 141, 155, 162, 167, 174, 179, 196, 215, 221, 222, 224, 228, 236, 240, 250, 251, 252, 253, 261, 274, 280], "ζ = 1/2": [46, 46, 53, 53, 73, 73, 80, 80, 86, 86, 92, 92, 119, 119, 132, 132, 156, 156, 169, 169, 190, 190, 220, 220, 223, 223, 233, 233, 245, 245, 249, 249, 256, 256, 278, 278]}}, "density_of_states": {"bin_width_cm-1": 20, "percent_of_modes": [0, 1, 6, 15, 13, 0, 3, 9, 10, 7, 5, 10, 13, 8, 2]}, "mean_frequency_cm-1": 165, "mean_frequency_by_element_cm-1": {"Ca": 184, "Ag": 82, "P": 228}, "debye_temperature_of_the_mean_frequency_K": 316, "widest_gap_cm-1": 10, "branch_groups": [{"branches": 12, "range_cm-1": [0, 96], "kinetic_energy_percent": {"Ag": 92}}, {"branches": 24, "range_cm-1": [106, 296], "kinetic_energy_percent": {"P": 48, "Ca": 48}}], "zero_point_energy_meV_per_atom": 30.6, "vibrational_free_energy_meV_per_atom": {"50 K": 30, "100 K": 26, "200 K": 6, "298 K": -25, "600 K": -163, "1000 K": -405}, "vibrational_entropy_J_per_K_mol_atoms": {"50 K": 4.2, "100 K": 12.3, "200 K": 25.6, "298 K": 34.7, "600 K": 51.5, "1000 K": 64.1}, "isochoric_heat_capacity_J_per_K_mol_atoms": {"50 K": 7.7, "100 K": 15.8, "200 K": 21.8, "298 K": 23.4, "600 K": 24.6, "1000 K": 24.8}, "isochoric_specific_heat_at_298_K_J_per_g_K": 0.393, "mean_on_site_force_constant_N_per_m": {"Ca": 85, "Ag": 50, "P": 99}, "rms_displacement_along_one_axis_at_298_K_Å": {"Ca": 0.09, "Ag": 0.115, "P": 0.085}, "rms_displacement_along_one_axis_at_0_K_Å": {"Ca": 0.05, "Ag": 0.046, "P": 0.051}, "rms_displacement_by_axis_at_298_K_Å": {"Ca": {"a": 0.09, "b": 0.091, "c": 0.089}, "Ag": {"a": 0.131, "b": 0.111, "c": 0.1}, "P": {"a": 0.088, "b": 0.082, "c": 0.086}}}, "ground_state": {"method": "r²SCAN", "program": "dft", "energy_above_hull_meV_per_atom": 12, "magnetic_order": "none"}, "notes_on_the_results": {"notes": ["The zone's boundary is listed only where a wave doubles the cell. The softest mode there has 83% of its kinetic energy on Ag and 11% on Ca, and moves the atoms mostly along a. Ag moves furthest.", "The remaining notes are on the crystal's structure and ground state.", "The crystal lies 12 meV per atom above another structure of this formula, a measured one (COD 7209300) in space group P-62m.", "At its size, the gap in r²SCAN is typically 20 to 40% too narrow, by our tests, and can be under half the real one."]}, "run_times": {"this_property": ["r²SCAN single point (12 atoms, 256 k-points): 47 s on 4 vCPUs (Intel Xeon).", "r²SCAN single point, 50 runs: from 21 s (12 atoms, 256 k-points) to 2.1 min (24 atoms, 128 k-points) on 16 vCPUs, summing to 52 min.", "r²SCAN DFPT permittivity and Born charges with their ground state (12 atoms, 168 k-points, further k-points of its own for the field's response): 95 s on 16 vCPUs (Intel Xeon).", "phonopy, phonon spectrum and thermal properties from given force constants (12 atoms): 2 s on 4 vCPUs (AMD EPYC).", "phonopy, phonon density of states from given force constants (12 atoms): 2 s on 4 vCPUs (AMD EPYC).", "phonopy, phonon dispersion from given force constants (12 atoms): 2 s on 4 vCPUs (AMD EPYC).", "Together these used 14 vCPU-hours."]}}